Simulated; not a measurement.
{"formula": "CrCl3", "space_group": "C2/m", "property": "the paramagnet's gap, local moments and mass enhancement, from its d electrons' repulsion", "method": {"name": "DFT+DMFT, starting from the crystal as relaxed in r²SCAN+U+rVV10 (U = 1 eV on Cr)", "program": "w2dynamics 1.1.5; Quantum ESPRESSO 7.5; TRIQS 4.0.2", "settings": {"double_counting": "following", "kelvin": 600, "anion_u": true}, "run_in": "r²SCAN+DMFT at 600 K", "by_quantity": ["band gap: r²SCAN+DMFT at 600 K, paramagnetic"], "in_general": "Dynamical mean-field theory solves open d shells' density–density repulsion by quantum Monte Carlo, without magnetic order, spin–orbit coupling or correlations between atoms. It starts from DFT, with a fixed U lowering anions' p levels. U is from linear response (±0.5 eV), and J 70% of the atom's. Gaps are mostly within 1 eV of measurement (Fe₂O₃'s is nearly doubled), γ within about threefold. Some Mott insulators stay metallic. Its bands are r²SCAN's, or PBEsol's if that loop fails, lets a d count run away or loses a high spin. In our tests, whose pseudopotentials kept their model core charges, its gaps on r²SCAN's and PBEsol's bands differed by up to about 0.8 eV, either way. On r²SCAN's bands with those pseudopotentials, over a third of the high-spin oxides of Mn, Fe and Co didn't settle, and so got no values. On PBEsol's, the fluoride MnF₂'s gap is 2 to 4 eV too narrow. Quantum ESPRESSO gives the bands and U. TRIQS gives the orbitals and lattice sums, and w2dynamics the Monte Carlo, which TRIQS repeats. Our own scripts run the loop, fit the self-energy, and derive gaps, masses and γ.", "caveats": ["A broad band may give none, though it holds many states. The gap is found from a self-energy that is continued from imaginary frequencies, so gaps that differ by under about 0.4 eV may differ only by noise.", "Hund's coupling, the double counting and the use of a U on anions were chosen here to suit measured gaps, masses and heat capacities, perhaps including this crystal's.", "An early structure has it in P3₂12. This is the accepted one at room temperature, in C2/m."]}, "values": {"paramagnet's_state_by_DMFT_(insulator_semimetal_bad_metal_damped_metal_or_Fermi_liquid)": "insulator", "paramagnet's_gap_by_DMFT_in_eV": 2.6, "magnetic_ions'_share_of_the_states_at_the_poorer_edge_of_the_gap_by_DMFT_taken_as_0_if_there_is_no_gap_or_a_wide_band_sets_it_in_%": 71, "mass_enhancement_by_DMFT": null, "electronic_heat_capacity_coefficient_γ_by_DMFT_per_formula_unit_in_mJ/(mol_K²)": null, "paramagnet's_largest_lasting_local_moment_along_one_axis_by_DMFT_in_μB": 3.0, "largest_instantaneous_local_moment_along_one_axis_by_DMFT_in_μB": 3.17}, "structure": {"cell": {"a": 5.976, "b": 10.345, "c": 6.086, "beta": 108.55}, "sites": [["Cr", "4g", 0, 0.1666, 0], ["Cl", "4i", 0.2211, 0, 0.2331], ["Cl", "8j", 0.251, 0.3236, 0.2307]], "relaxed_in": "r²SCAN+U+rVV10 (U = 1 eV on Cr)", "starting_structure": "a calculated one from the Materials Project"}, "notes_on_the_results": {"notes": ["DFT+DMFT of the paramagnet at 600 K, by w2dynamics and TRIQS on Quantum ESPRESSO's r²SCAN bands without spin (with a GGA's pseudopotentials, remade without their model core charges). The p levels are lowered by a fixed U, from linear response in other compounds: 4 eV on Cl. The d shells have U from linear response in PBEsol and J at 70% of the free atom's: 5.0 and 0.70 eV for Cr.", "The paramagnet is an insulator, with a gap of 2.6 eV, where the bands have none. In their nearest 0.5 eV, the main bodies of states are 72% Cr d on the filled side and 71% Cr d on the empty one.", "Cr's d shell holds 4.06 electrons with its share of the bonds (4.41 in the bands), and that number fluctuates by ±0.77. Electrons in each orbital, lowest level first (x lies along a, and z at right angles to a and b): t₂g 1.05; t₂g 1.05; t₂g (dz²) 1.05; eg 0.46; eg 0.46.", "Cr's moment is 3.17 μB at any instant, as a root mean square along one axis, and 3.02 μB of that lasts rather than being screened. Its d states peak at about −1.4 and +1.9 eV from the middle of the gap. Peaks that lie over 1 eV away are rough, and may merge. A broad band may give none, though it holds many states. The gap is found from a self-energy that is continued from imaginary frequencies, so gaps that differ by under about 0.4 eV may differ only by noise."]}, "run_times": {"this_calculation": ["Quantum ESPRESSO, DFPT@PBEsol linear-response Hubbard U with its ground state (8 atoms, 1 perturbed atom, coarse k- and q-meshes): 3.7 min on 16 vCPUs (AMD EPYC)."]}}